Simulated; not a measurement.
{"formula": "Hf2Zr4C3Sb3", "space_group": "C2/c", "property": "relaxed structure and formation energy", "method": {"name": "r²SCAN", "program": "dft", "known_error": "On compounds other than oxides and halides in our tests, it missed measured formation enthalpies by 0.06 eV per atom and volumes by 1.6% on average. Its competing phases and elements may have used any of our builds. Put on one zero, their energies agreed within 0.13 meV per atom in nine of ten, but about one magnetic run in fifty ended in another state."}, "notes": ["A learned potential took the relaxation's first steps, and DFT finished it. No distortion of lower symmetry was looked for, except any that an order of spins or orbitals brings, so the crystal may be unstable against one.", "The values with spin–orbit coupling rest on a further run, with no atom moved. All the others leave it out.", "The hull is built from a list of measured and predicted phases of these elements, in the same method. Most of those were relaxed by a learned potential and then loosely by DFT, which in a few left the potential's cell as it was.", "In our tests the cohesive energies of 22 transition metals missed by 0.4 eV per atom on average, and a compound carries its elements' errors in proportion.", "The states at the Fermi level are averaged over about 0.1 eV.", "A label such as Zr1 counts that element's sites, in the structure's order.", "Our list of phases has no other structure of this formula, so none was compared."], "values": {"formation_energy_eV_per_atom": -0.881, "energy_above_hull_meV_per_atom": 58, "cohesive_energy_eV_per_atom": 6.38, "band_gap_eV": 0.0, "states_at_fermi_level_per_eV_per_atom": 0.46, "unenhanced_sommerfeld_coefficient_mJ_per_K2_per_mol_of_atoms": 1.08, "density_g_per_cm3": 8.73, "volume_Å3_per_atom": 17.8, "magnetic_order": "none", "formation_energy_with_spin_orbit_eV_per_atom": -0.881, "band_gap_with_spin_orbit_eV": 0.0, "states_at_fermi_level_with_spin_orbit_per_eV_per_atom": 0.46, "dimensions_of_bonding": 3, "is_polar": false, "nearest_neighbours_Å": {"Hf–C": 2.29, "Zr–C": 2.34, "Zr–Sb": 3.0}, "neighbours": {"Hf": "3 C (1 at 2.29, 1 at 2.30 and 1 at 2.31 Å), 3 Sb (2 at 3.00 and 1 at 3.01 Å), 1 Hf at 3.10 Å and 8 Zr (2 at 3.13, 4 at 3.44 and 2 at 3.46 Å)", "Zr1 and Zr2": "3 C at 2.34 to 2.35 Å, 3 Sb at 3.00 to 3.01 Å, 4 Hf at 3.13 to 3.46 Å and 5 Zr at 3.15 to 3.46 Å", "C1": "2 Hf at 2.31 Å and 4 Zr at 2.34 Å [CHf₂Zr₄ octahedron, angles 85 to 95°]", "C2": "2 Hf at 2.29 and 2.30 Å and 4 Zr (2 at 2.34 and 2 at 2.35 Å) [CHf₂Zr₄ octahedron, angles 84 to 97°]", "Sb1 and Sb2": "4 Zr at 3.00 to 3.01 Å, 2 Hf at 3.00 to 3.01 Å and 6 Sb at 3.39 to 3.48 Å"}, "lowest_mixture_of_other_formulas": [{"formula": "ZrSb", "space_group": "Cmcm", "share_of_atoms": 0.417, "formation_energy_eV_per_atom": -0.814, "structure_is_from": "the Materials Project"}, {"formula": "HfC", "space_group": "Fm-3m", "share_of_atoms": 0.333, "formation_energy_eV_per_atom": -1.086, "structure_is_from": "the Materials Project"}, {"formula": "Zr3C2Sb", "space_group": "P6_3/mmc", "share_of_atoms": 0.25, "formation_energy_eV_per_atom": -0.952, "structure_is_from": "OQMD"}], "energy_above_that_mixture_meV_per_atom": 58}, "structure": {"cell": {"a": 10.342, "b": 5.969, "c": 14.265, "beta": 104}, "sites": [["Hf", "8f", 0.0557, 0.084, 0.9145], ["Zr", "8f", 0.1129, 0.4183, 0.0885], ["Zr", "8f", 0.2197, 0.4157, 0.4115], ["C", "4c", 0.25, 0.25, 0], ["C", "8f", 0.0817, 0.2453, 0.5], ["Sb", "4e", 0, 0.5887, 0.25], ["Sb", "8f", 0.1639, 0.0805, 0.2497]], "relaxed_in": "r²SCAN", "before_relaxation": {"source": "a calculated one from the Open Quantum Materials Database", "space_group": "C2/c", "cell": {"a": 10.324, "b": 5.954, "c": 14.413, "beta": 103.81}, "sites": [["Hf", "8f", 0.0559, 0.0843, 0.9151], ["Zr", "8f", 0.1128, 0.4181, 0.0881], ["Zr", "8f", 0.2198, 0.4155, 0.4119], ["C", "4c", 0.25, 0.25, 0], ["C", "8f", 0.0816, 0.245, 0.5], ["Sb", "4e", 0, 0.5872, 0.25], ["Sb", "8f", 0.1639, 0.0796, 0.2497]]}}, "notes_on_the_results": {"notes": ["Through its 3 C, Hf shares edges with 1 Hf and 2 Zr, and corners with 1 Hf (Hf–C–Hf 180°) and 8 Zr. Through its 3 C, each Zr shares edges with 1 Hf and 2 Zr, and corners with 4 Hf and 5 Zr (Zr–C–Zr 94 to 180°). That count leaves out Sb.", "The formation energy is relative to hcp Hf, ω-Zr (lower in r²SCAN than its usual form), graphite and rhombohedral Sb.", "No lower state came from starting with parallel or opposed spins."]}, "run_times": {"relaxation_and_ground_state": ["The learned potential PET-MAD, first guess at the structure, which DFT may not use (24 atoms): 13 s on 4 vCPUs (Intel Xeon).", "r²SCAN single point (24 atoms, 24 k-points, spin-polarised): 39 s on 4 vCPUs (Intel Xeon).", "r²SCAN single point, 12 runs: from 15 s (24 atoms, 100 k-points, light settings) to 1.9 min (24 atoms, 100 k-points, spin-polarised, light settings) on 16 vCPUs (Intel Xeon), summing to 9.3 min.", "r²SCAN relaxation, 2 runs (24 atoms, 6 steps): 49 s (120 k-points) and 95 s (243 k-points) on 16 vCPUs (Intel Xeon).", "r²SCAN single point with band energies (24 atoms, 120 k-points, bands at 164 k-points): 71 s on 16 vCPUs (Intel Xeon).", "r²SCAN single point with density of states (24 atoms, 50 k-points, 400-point k-mesh for the density of states): 43 s on 16 vCPUs (Intel Xeon).", "r²SCAN+SOC single point with density of states (24 atoms, 50 k-points, 400-point k-mesh for the density of states): 2.0 min on 16 vCPUs (Intel Xeon).", "Together these used 4.2 vCPU-hours."]}}